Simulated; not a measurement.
{"formula": "MgTa6C3S6", "space_group": "C2/m", "property": "relaxed structure and formation energy", "method": {"name": "r²SCAN", "program": "dft", "known_error": "On compounds other than oxides and halides in our tests, it missed measured formation enthalpies by 0.06 eV per atom and volumes by 1.6% on average. Its competing phases and elements may have used any of our builds. Put on one zero, their energies agreed within 0.13 meV per atom in nine of ten, but about one magnetic run in fifty ended in another state."}, "notes": ["A learned potential took the relaxation's first steps, and DFT finished it. No distortion of lower symmetry was looked for, except any that an order of spins or orbitals brings, so the crystal may be unstable against one.", "The values with spin–orbit coupling rest on a further run, with no atom moved. All the others leave it out.", "The hull is built from a list of measured and predicted phases of these elements, in the same method. Most of those were relaxed by a learned potential and then loosely by DFT, which in a few left the potential's cell as it was.", "In our tests the cohesive energies of 22 transition metals missed by 0.4 eV per atom on average, and a compound carries its elements' errors in proportion.", "The states at the Fermi level are averaged over about 0.1 eV.", "A label such as Ta1 counts that element's sites, in the structure's order.", "Our list of phases has no other structure of this formula, so none was compared."], "values": {"formation_energy_eV_per_atom": -1.128, "energy_above_hull_meV_per_atom": 0, "cohesive_energy_eV_per_atom": 6.75, "band_gap_eV": 0.0, "states_at_fermi_level_per_eV_per_atom": 0.23, "unenhanced_sommerfeld_coefficient_mJ_per_K2_per_mol_of_atoms": 0.53, "density_g_per_cm3": 8.72, "volume_Å3_per_atom": 15.93, "magnetic_order": "none", "formation_energy_with_spin_orbit_eV_per_atom": -1.121, "band_gap_with_spin_orbit_eV": 0.0, "states_at_fermi_level_with_spin_orbit_per_eV_per_atom": 0.22, "dimensions_of_bonding": 3, "is_polar": false, "nearest_neighbours_Å": {"Ta–C": 2.22, "Ta–S": 2.51, "Mg–S": 2.55}, "neighbours": {"Mg": "6 S (2 at 2.55 and 4 at 2.56 Å) [MgS₆ octahedron, angles 81 to 99°]", "Ta1 and Ta2": "3 C at 2.22 to 2.23 Å, 3 S at 2.51 to 2.54 Å and 3 Ta at 2.93 to 2.98 Å [TaC₃S₃ octahedron, angles 82 to 98°]", "C1 and C2": "6 Ta at 2.22 to 2.23 Å", "S1 and S2": "3 Ta at 2.51 to 2.54 Å and 1 Mg at 2.55 to 2.56 Å"}, "shortest_distances_of_other_pairs_Å": {"Mg–Ta": 3.33}, "lowest_mixture_of_other_formulas": [{"formula": "Ta2CS2", "space_group": "P3m1", "share_of_atoms": 0.469, "formation_energy_eV_per_atom": -1.077, "structure_is_from": "our own calculations"}, {"formula": "MgTa3S6", "space_group": "P6_322", "share_of_atoms": 0.25, "formation_energy_eV_per_atom": -1.378, "structure_is_by_analogy": true}, {"formula": "Ta6C5", "space_group": "P3_112", "share_of_atoms": 0.206, "formation_energy_eV_per_atom": -0.718, "structure_is_by_analogy": true}, {"formula": "MgS", "space_group": "Fm-3m", "share_of_atoms": 0.075, "formation_energy_eV_per_atom": -1.677, "structure_is_from": "the Materials Project"}], "energy_above_that_mixture_meV_per_atom": -5}, "structure": {"cell": {"a": 5.751, "b": 9.971, "c": 9.093, "beta": 102.18}, "sites": [["Mg", "2a", 0, 0, 0], ["Ta", "4i", 0.1245, 0, 0.3749], ["Ta", "8j", 0.1238, 0.3334, 0.3721], ["C", "2d", 0, 0.5, 0.5], ["C", "4h", 0, 0.1678, 0.5], ["S", "4i", 0.2721, 0, 0.8113], ["S", "8j", 0.2303, 0.1674, 0.1892]], "relaxed_in": "r²SCAN", "before_relaxation": {"source": "a guess, made by putting other elements into another crystal's structure, and relaxing or resizing it with learned potentials", "space_group": "C2/m", "cell": {"a": 5.758, "b": 9.972, "c": 9.06, "beta": 102.22}, "sites": [["Mg", "2a", 0, 0, 0], ["Ta", "4i", 0.1243, 0, 0.3735], ["Ta", "8j", 0.1235, 0.3334, 0.3713], ["C", "2d", 0, 0.5, 0.5], ["C", "4h", 0, 0.1673, 0.5], ["S", "4i", 0.272, 0, 0.8122], ["S", "8j", 0.2298, 0.1672, 0.1883]]}}, "notes_on_the_results": {"notes": ["Through its 6 S, Mg shares faces with 2 Ta, and corners with 12 Ta. Through its 3 C and 3 S, Ta1 shares a face with 1 Mg, edges with 9 Ta, and corners with 3 Ta (Ta–C–Ta 179 to 180°). Through its 3 C and 3 S, Ta2 shares edges with 9 Ta, and corners with 3 Mg and 3 Ta (Ta–C–Ta 179 to 180°).", "The formation energy is relative to hcp Mg, bcc Ta, graphite and orthorhombic S₈.", "The relaxed crystal is itself among the listed phases, one built by analogy with a form of TiTa₆C₃S₆.", "No lower state came from starting with parallel spins."]}, "run_times": {"relaxation_and_ground_state": ["The learned potential PET-MAD, first guess at the structure, which DFT may not use (16 atoms): 22 s on 4 vCPUs (AMD EPYC).", "r²SCAN single point (16 atoms, 45 k-points, spin-polarised): 19 s on 4 vCPUs (AMD EPYC).", "r²SCAN single point, 4 runs (16 atoms): from 9 s (144 k-points, light settings) to 18 s (405 k-points) on 16 vCPUs (AMD EPYC), summing to 46 s.", "r²SCAN relaxation (16 atoms, 168 k-points, 6 steps): 16 s on 16 vCPUs (AMD EPYC).", "r²SCAN single point with band energies (16 atoms, 196 k-points, bands at 298 k-points): 17 s on 16 vCPUs (AMD EPYC).", "r²SCAN single point with density of states (16 atoms, 75 k-points, 600-point k-mesh for the density of states): 10 s on 16 vCPUs (AMD EPYC).", "r²SCAN+SOC single point with density of states (16 atoms, 75 k-points, 600-point k-mesh for the density of states): 51 s on 16 vCPUs (AMD EPYC).", "Together these used 40 vCPU-minutes."]}}